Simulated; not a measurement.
{"formula": "KCoPO4·H2O", "space_group": "Pc", "property": "lattice thermal conductivity", "of": {"temperature_K": 300}, "method": {"name": "the phonons' Boltzmann equation with three-phonon, four-phonon and isotope scattering but none by spins, and wave-like tunnelling between branches, on forces from r²SCAN+U", "program": "The DFT code, phono3py 4.13 and FourPhonon 1.3, with our own scripts for the force constants", "known_error": "In our tests near 300 K, some in PBEsol, crystals that were too anharmonic for this method or had imaginary modes came out at 0.3 to 4 times the measured value."}, "notes": ["The crystal is taken as perfectly ordered, and any mixing of its elements on one kind of site, as in a solid solution, would usually lower the conductivity, and greatly if their masses differ widely.", "The forces are those of the antiferromagnetic state that was calculated, at 0 K. Heat that the spins carry is left out, and so is their scattering of phonons. That scattering would lower the lattice's part, above all where the spins are disordered. In our test at 300 K, MnF₂, MnO and MnTe, and NiO and Fe₂O₃ with a U, came out at 0.7 to 1.4 times their measured conductivities, but Cr₂O₃ at 3.4 times.", "An element's sites are numbered in the order in which the structure lists them.", "Wavevectors q are in the reciprocal axes of the conventional cell.", "The remaining notes are on the crystal's structure and ground state.", "In our tests on oxides, the gap in r²SCAN with a U missed measured ones by 0.5 eV on average, and was about as often too wide as too narrow.", "r²SCAN+U can choose the wrong magnetic order, or give one to a crystal that really has none."], "caution": "Some of these results are doubtful; see the notes after them.", "structure": {"cell": {"a": 4.786, "b": 8.251, "c": 7.184, "beta": 128.95}, "sites": [["K", "2a", 0, 0.0443, 0], ["Co", "2a", 0.1202, 0.4853, 0.9952], ["H", "2a", 0.476, 0.3097, 0.8903], ["H", "2a", 0.6522, 0.2933, 0.1632], ["P", "2a", 0.5607, 0.2859, 0.5001], ["O", "2a", 0.215, 0.377, 0.2862], ["O", "2a", 0.4248, 0.2868, 1], ["O", "2a", 0.4915, 0.1062, 0.4958], ["O", "2a", 0.6452, 0.3695, 0.7266], ["O", "2a", 0.8676, 0.3127, 0.4892]], "relaxed_in": "r²SCAN+U (U = 2.3 eV on Co)", "starting_structure": "a calculated one from the Materials Project"}, "values": {"conductivity_W_per_m_K": null}, "ground_state": {"method": "r²SCAN+U", "program": "dft", "energy_above_hull_meV_per_atom": 1, "magnetic_order": "antiferromagnetic"}, "notes_on_the_results": {"notes": ["Those differ slightly, which adds to the error of any difference between the runs, and can by itself fail a check.", "The conductivity isn't settled, since the calculation gives its phonons a mean width of 8.5% of their frequencies, which is too wide for the method, whose limit is 8%. That width may be the method's error, since the crystal has stiff bonds, with phonons up to 3533 cm⁻¹, and where such bonds swing, as in a molecular ion, this method can overstate four-phonon scattering. Without four-phonon scattering, whose calculated rates are unsure once they are so high, the mean width would be 3.8%. The fitted force constants give no imaginary phonon.", "The solution itself came to 1.58 W/(m K), as a mean over directions. That and the figures below may be far off, and count as no values. In our tests, crystals that were too anharmonic mostly came out at 0.4 to 0.9 times their measured conductivities, but CuI at 4 times. The force constants were fitted to the forces in 70 randomly displaced supercells, with Born charges found by perturbation theory with PBEsol+U, on the crystal as relaxed in that, with a U of 3.32 eV on Co.", "By direction, the solution came to 1.74 W/(m K) along a, 0.97 along b and 1.99 along c, and its principal values are 0.97, 1.72 and 2.05. The lowest lies along b.", "The heat capacity is 2.38 MJ/(m³ K). In displacements as large as classical thermal motion's, the cubic forces are 16% of the harmonic ones. The strongest bonds set that figure, which says little of a loosely held atom. Over all the modes, most of which carry little heat, the phonons' widths are on average 8.5% of their frequencies, and would be 3.8% without four-phonon scattering. Four-phonon collisions make 25% of the scattering of those that carry the heat.", "Half of the heat is carried by phonons below 52 cm⁻¹, and nine tenths below 147, in a spectrum that reaches 3533 and whose widest gap runs from 1583 to 3455. Half is carried by free paths of over 9.2 nm, in modes that hold 0.77% of the heat capacity. Half is carried by phonons that are faster than 2.7 km/s, and half by those that live longer than 3.1 ps. These medians follow whichever modes still carry the heat, so more scattering can raise them. Those figures are of the mean over directions. In the worst one, half of the heat is carried by modes that hold 0.17% of the heat capacity, and the carriers' velocities have a median component that way of 1.8 km/s, and their lifetimes a median of 5.6 ps. In the best, those are 0.72%, 2.2 km/s and 2.2 ps.", "By frequency, in steps of 25 cm⁻¹ from zero, the shares of the heat are 9, 31, 32, 10, 5, 4, 2, 1, 1 and 1%, with 4% above 250. By branch, counted from the lowest at each wavevector, the first 6 carry 26, 27, 25, 4, 1 and 1%, and the other 54 together 16%.", "These are the 8 modes with the largest shares of the heat on this mesh of 315 wavevectors, each with its number of equivalent wavevectors, its frequency, speed and lifetime, and their joint share: branch 3 at q = (1/9, 0, −1/7), ×2, 46 cm⁻¹, 5.3 km/s, 7.1 ps, 3.9%; branch 3 at q = (0, 1/5, 1/7), ×4, 58 cm⁻¹, 5.2 km/s, 3.8 ps, 3.6%; branch 3 at q = (0, 1/5, 0), ×2, 38 cm⁻¹, 4.4 km/s, 8.1 ps, 3.1%; branch 1 at q = (0, 0, 1/7), ×2, 20 cm⁻¹, 2.6 km/s, 21 ps, 2.9%; branch 3 at q = (0, 0, 1/7), ×2, 50 cm⁻¹, 5.4 km/s, 4.0 ps, 2.4%; branch 2 at q = (1/9, 0, −1/7), ×2, 25 cm⁻¹, 3.2 km/s, 12 ps, 2.4%; branch 2 at q = (1/9, 1/5, 0), ×4, 41 cm⁻¹, 3.3 km/s, 5.9 ps, 2.2%; branch 3 at q = (1/9, 1/5, −1/7), ×4, 58 cm⁻¹, 4.6 km/s, 3.0 ps, 2.2%. The modes nearest Γ also stand for the longer waves that the mesh misses, so their shares, and those of the lowest frequencies, depend on the mesh. The four-phonon rates are sampled at random, so the lifetime and share of a mode that is scattered mostly that way can be far off.", "It would be 27% higher without four-phonon scattering, the same with one isotope of each element, and the same by relaxation times, which treat every collision as resisting the flow. Tunnelling between modes gives 32% of it, or 0.50 W/(m K), which is left out of the shares of the heat above. Our own correction for the longest sound waves, which phono3py's mesh samples poorly, gives 12% of the conductivity. In grains of 100 nm, whose walls scatter every phonon, it is 1.43 W/(m K), or 91% as much. That includes 0.51 W/(m K) of tunnelling, which was calculated again with the walls' scattering added to the modes' widths. Of the heat in those grains, tunnelling aside, half is carried below 57 cm⁻¹ and nine tenths below 158, and the lowest three branches carry 74%. With tunnelling, the conductivity within such a grain is 1.57 W/(m K) along a, 0.85 along b and 1.83 along c. Tunnelling isn't calculated again for the mean values without four-phonon scattering and with one isotope of each element, but is held at 0.50 W/(m K).", "By the fitted force constants, the lowest optical mode at Γ is 73 cm⁻¹, with 51% of its kinetic energy on O (16% on O1 and 16% on O4) and 42% on K; and the lowest mode of the waves that double the cell, at q = (0, 1/2, 0), is 28 cm⁻¹, with 46% of its kinetic energy on O (12% on O1 and 12% on O2), 35% on Co and 15% on P. Under 40 cm⁻¹ the fit can be off by tens of cm⁻¹, and can hide a weak instability. A mode can be low because its atoms are heavy, so these shares needn't show which atom is held most loosely.", "At 300 K its phonons are strongly damped. Heat then also shifts their frequencies, which is left out, and can change the value by a third or more. The widths and the four-phonon share may be too high, and the conductivity too low, since the crystal has stiff bonds, with phonons up to 3533 cm⁻¹, and where such bonds swing, as in a molecular ion, this method can overstate four-phonon scattering. Hydrogen's zero-point motion is large, and its effect on the force constants is left out. In our test, r²SCAN gave LiH 1.5 times its measured conductivity, and NaH 3 times a pressed pellet's.", "A separate calculation of its harmonic spectrum, by frozen waves, found no imaginary mode at its own wavevectors.", "The remaining notes are on the crystal's structure and ground state.", "The crystal's relaxation began in space group Pm with 20 atoms in the primitive cell, and didn't keep that symmetry."]}, "run_times": {"this_property": ["Drawing of randomly displaced supercells: 6 s on 4 vCPUs (AMD EPYC).", "r²SCAN+U single point, 50 runs (spin-polarised): from 65 s (120 atoms, 4 k-points) to 15 min (200 atoms, 6 k-points) on 16 vCPUs (AMD EPYC), summing to 4.1 h.", "r²SCAN+U single point, with its SCF unconverged, 23 runs (spin-polarised): from 10 min (120 atoms, 4 k-points) to 55 min (200 atoms, 4 k-points) on 16 vCPUs (AMD EPYC), summing to 11 h.", "r²SCAN+U single point, 24 runs (spin-polarised): from 8.4 min (120 atoms, 4 k-points) to 99 min (200 atoms, 4 k-points) on 32 vCPUs, summing to 22 h.", "PBEsol+U single point, 2 runs (40 atoms, 36 k-points, spin-polarised): 25 to 58 s each on 16 vCPUs (AMD EPYC).", "PBEsol+U search for the lowest filling of the orbitals (40 atoms, 8 k-points, spin-polarised, light settings): 4.9 min on 4 vCPUs (AMD EPYC).", "PBEsol+U relaxation, 2 runs (40 atoms, spin-polarised): 70 s (36 k-points, 10 steps) and 76 s (112 k-points, 2 steps) on 16 vCPUs (AMD EPYC).", "PBEsol+U single point with band energies, 2 runs (40 atoms, 112 k-points, spin-polarised): 69 s (bands at 22 k-points) and 2.2 min (bands at 124 k-points) on 16 vCPUs (AMD EPYC).", "PBEsol+U DFPT permittivity and Born charges with their ground state (40 atoms, 45 k-points, 96-point k-mesh for the field's response in a reduced basis, spin-polarised): 12 min on 16 vCPUs (AMD EPYC).", "phono3py and FourPhonon, phonon Boltzmann transport with three-phonon scattering and randomly sampled four-phonon processes, after a fit of force constants to given forces (20 atoms, 315 three-phonon q-points): 14 min on 16 vCPUs (AMD EPYC).", "Together these used 970 vCPU-hours."]}}